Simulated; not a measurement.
{"formula": "Sr2RhHfO6", "space_group": "C2/m", "property": "electric field gradients and quadrupole couplings", "method": {"name": "r²SCAN", "program": "dft", "known_error": "In our tests on 74 crystals, none a known magnet or with a U, 83 quadrupole couplings lay typically 10% from the measured ones, but small ones can be far off, and in four salts with nearly degenerate d orbitals Fe's Mössbauer splittings were mostly 1.6 to 3 times too large."}, "notes": ["The gradients are for atoms at rest. Vzz is the tensor's principal value of largest size. A coupling is the size of eQVzz/h, for the isotope's tabulated quadrupole moment Q (Stone, IAEA, INDC(NDS)-0833, 2021). A site's number counts its element's sites in the structure's order.", "Spin–orbit coupling is left out, which can move the gradients at and beside Hf. In our tests it moved some heavy elements' by next to nothing, and Bi's in Bi₂Se₃ by over half.", "The gradients are those of the magnetic state, whose order, uneven filling of the orbitals or slight distortion can give a site a gradient or an asymmetry that the structure's symmetry forbids. Where it makes a site's atoms differ, the largest is given. An NQR line leaves out the hyperfine field of that order, which would split it.", "The remaining notes are on the crystal's structure and ground state.", "Without a U, r²SCAN can turn an insulating oxide or halide with moments into a metal.", "The magnetic orders were compared without spin–orbit coupling, which is strong on Rh, and can change which is lowest.", "r²SCAN can give a metal moments that are too large, or that the real one lacks, and can choose the wrong order."], "caution": "Some of these results are doubtful; see the notes after them.", "values": {"sites": {"Sr": {"Vzz_1e21_V_per_m2": -2.37, "asymmetry": 0.47, "isotope": "87Sr", "quadrupole_coupling_size_MHz": 17.5, "highest_NQR_line_MHz": 2.86}, "Rh": {"Vzz_1e21_V_per_m2": -1.27, "asymmetry": 0.7}, "Hf": {"Vzz_1e21_V_per_m2": 1.82, "asymmetry": 0.73, "isotope": "177Hf", "quadrupole_coupling_size_MHz": 149, "highest_NQR_line_MHz": 30.0}, "O1": {"Vzz_1e21_V_per_m2": 7.19, "asymmetry": 0.15, "Vzz_axis": "towards a neighbouring Rh", "isotope": "17O", "quadrupole_coupling_size_MHz": 4.45, "highest_NQR_line_MHz": 1.33}, "O2": {"Vzz_1e21_V_per_m2": 7.17, "asymmetry": 0.02, "Vzz_axis": "towards a neighbouring Rh", "isotope": "17O", "quadrupole_coupling_size_MHz": 4.44, "highest_NQR_line_MHz": 1.33}}}, "structure": {"cell": {"a": 9.782, "b": 5.649, "c": 5.696, "beta": 125.46}, "sites": [["Sr", "4i", 0.2511, 0, 0.7546], ["Rh", "2a", 0, 0, 0], ["Hf", "2d", 0, 0.5, 0.5], ["O", "4i", 0.2453, 0, 0.2998], ["O", "8j", 0.0287, 0.2461, 0.7829]], "relaxed_in": "r²SCAN", "starting_structure": "a calculated one, made by putting other elements into a structure from the Materials Project or the Crystallography Open Database and relaxing it with the learned potential PET-OMat"}, "ground_state": {"method": "r²SCAN", "program": "dft", "energy_above_hull_meV_per_atom": 0, "magnetic_order": "ferromagnetic"}, "notes_on_the_results": {"notes": ["By Löwdin's projections, O1's p orbital along the axis of Vzz holds 1.53 electrons, and the two across it 1.71 each on average; O2's p orbital along the axis of Vzz holds 1.53 electrons, and the two across it 1.71 each on average. These counts move charge from anions to cations, so they compare only between sites with like neighbours, and to about 0.03 electron. In our tests an imbalance of under 0.2 electron followed the gradient poorly.", "At Sr, Rh and Hf, a coarser mesh of k-points may change the gradient by up to a quarter, or by 0.04 × 10²¹ V/m² where it is small."]}, "run_times": {"this_property": ["r²SCAN single point with electric field gradients, 2 runs (10 atoms, spin-polarised): 64 s (11×11×11 k-mesh) and 2.6 min (15×15×15 k-mesh) on 16 vCPUs (AMD EPYC).", "r²SCAN single point (10 atoms, 800 k-points, spin-polarised): 53 s on 16 vCPUs (AMD EPYC).", "Together these used 72 vCPU-minutes."]}}